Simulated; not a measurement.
{"formula": "Nb3CSe3", "space_group": "P2_1/m", "property": "plasma frequency and Fermi velocity", "method": {"name": "r²SCAN", "program": "The DFT code and BoltzTraP2 26.3.1", "known_error": "In our tests on 28 metals, its plasma frequencies missed the measured ones by 13% in the median and were mostly too high, most of all in the magnets Fe and FeSn, at 1.7 and 2.6 times the measured."}, "notes": ["BoltzTraP2 interpolated the bands from 608 irreducible k-points. The sums over the Fermi surface are at 300 K, without spin–orbit coupling. The plasma frequency is Drude's, unscreened. All electrons are taken to have one mean free path λ, which isn't calculated. Correlations that make electrons heavier are left out."], "values": {"plasma_frequency_eV": 2.41, "rms_fermi_velocity_1e5_m_per_s": 3.36, "resistivity_times_mean_free_path_1e-16_ohm_m2": 32.3, "lowest_plasma_frequency_eV": 1.3, "highest_plasma_frequency_eV": 3.67, "resistivity_times_mean_free_path_along_best_axis_1e-16_ohm_m2": 16.2, "resistivity_times_mean_free_path_along_worst_axis_1e-16_ohm_m2": 72.0}, "structure": {"cell": {"a": 7.32, "b": 3.41, "c": 10.114, "beta": 90.56}, "sites": [["Nb", "2e", 0.0862, 0.25, 0.3943], ["Nb", "2e", 0.1281, 0.25, 0.8269], ["Nb", "2e", 0.694, 0.25, 0.3727], ["C", "2e", 0.11, 0.25, 0.6096], ["Se", "2e", 0.1312, 0.25, 0.1255], ["Se", "2e", 0.6175, 0.25, 0.6261], ["Se", "2e", 0.6173, 0.25, 0.1249]], "relaxed_in": "r²SCAN", "starting_structure": "a calculated one from the Alexandria database"}, "ground_state": {"method": "r²SCAN", "program": "dft", "energy_above_hull_meV_per_atom": 34, "magnetic_order": "none"}, "notes_on_the_results": {"notes": ["The plasma frequency is 3.67 eV along b, 1.51 at 16° from the normal to the bc plane and 1.30 at 16° from c, with a root mean square of 2.41. On their own k-mesh, these sums have 0.36 states per eV and atom at the Fermi level.", "The resistivity times λ is 16.2 × 10⁻¹⁶ Ω m² along b, 57.9 at 17° from the normal to the bc plane and 72.0 at 17° from c, with a harmonic mean of 32.3."]}, "run_times": {"this_property": ["r²SCAN single point with band energies, 5 runs (14 atoms, 168 k-points): from 14 s (bands at 88 k-points) to 46 s (bands at 231 k-points) on 16 vCPUs, summing to 2.1 min.", "BoltzTraP2, band interpolation and Boltzmann transport, 3 runs (14 atoms, 6 bands): from 3 s (88 irreducible k-points) to 4 s (608 irreducible k-points) on 4 vCPUs (AMD EPYC), summing to 10 s.", "Together these used 34 vCPU-minutes."]}}